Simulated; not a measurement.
{"property": "capture of carriers at a defect's level", "host": "orthorhombic Si₂N₂O", "formula": "Si2N2O", "space_group": "Cmc2_1", "defect": "Al on a site of Si", "symbol": "Al_Si", "level": "(0/-1)", "series": ["Capture at the levels of Al_Si in orthorhombic Si₂N₂O", "Capture at the (0/-1) level of Al_Si in orthorhombic Si₂N₂O, alone and with a neighbouring defect", "Capture at the (0/-1) level of defects on a site of Si in orthorhombic Si₂N₂O", "Capture at the (0/-1) level of Al on a cation's site, in several hosts"], "method": "Every value is calculated by DFT, and not measured, in our plane-wave PAW DFT code. Each is under its method's name: the screened hybrid HSE06; DD-r²SCAN, which is r²SCAN with a share of 1/ε∞ = 0.311 of unscreened exact exchange; the middle-range hybrid HISS; or plain r²SCAN, whose gap is too narrow. The cell has 160 sites, on r²SCAN's lattice, with one mean-value k-point and smooth cutoffs centred on 510 eV (HSE06 and HISS) and 540 eV (DD-r²SCAN and r²SCAN). Each charge's start came from a search of many sites, shapes and spins in r²SCAN and HSE06, on an earlier build. HSE06 relaxed those starts. To find two states that a downhill path joins, one charge's structure is then given the other charge and relaxed. Each method relaxed both states at those spins, and followed each along the line through the minima, with closed shells kept unpolarised. Lower electronic states were searched for at both minima's structures, and not at the other points. The points take a looser SCF tolerance than the default, which moved a test's energy by under 0.2 meV. Where the carrier leaves its orbital on the defect, the difference of the two curves is extended as a straight line. Levels have Kumagai and Oba's correction (Phys. Rev. B 89, 195205), and count from that method's own band edges. The ions beyond the cell are added, as a second vibration that a point charge displaces, to the relaxation energies, Huang–Rhys factors, light, barriers and cross-sections. Cross-sections follow Alkauskas, Yan and Van de Walle (Phys. Rev. B 90, 075202), on each method's anharmonic curves. All take HSE06's electron–phonon coupling with the bands within 26 meV of the edge, uncorrected for the cell's charge, and a point charge's Sommerfeld factor at HSE06's harmonic mean mass. That analysis is by our own code. There is no spin–orbit coupling, dispersion term, vibrational entropy or narrowing of the gap by vibrations.", "lab_check": {"result": "This kind missed most of the marks that were set before it was compared with measurements. Only its levels passed. The figures are HSE06's, mostly for Si, Ge and GaN, and no gate oxide or silicon nitride was checked.", "levels": "Passed in HSE06 and DD-r²SCAN, and missed in the other two. 55 of 57 were found, and missed by 0.13 eV on average (10% of the gap), and by up to 0.67. DD-r²SCAN's missed by 0.13, HISS's by 0.18 and r²SCAN's by 0.28. Differences within a host missed by 0.14 eV, which is 90% of their mean size, though those over 0.2 eV had the right sign in 93% of pairs. The only three in oxides (Ga₂O₃ and ZnO) were all about 0.4 eV too shallow (34 to 71% of their depth). HSE06's gaps of GaN and AlN are 8% too narrow, and the other hybrids' 5 to 16% too wide. Oxides' gaps may be further off.", "relaxation_energies": "Missed. 20 were too large by 0.17 eV on average (53% of the measured mean), as an offset and not a factor, and the other hybrids' were larger still. In GaN about 0.07 eV of that comes from how the measured ones are defined. Changes within a host were good to 28%, and those over 0.1 eV had the right sign in 96% of pairs. Ten phonon energies were 37% too low, largely as they leave out the ions beyond the cell.", "light": "Missed. All 16 energies were too low, by 0.45 eV on average (17%; DD-r²SCAN's missed by 12% and HISS's by 11%) and by up to 1.3 in ZnO, though changes over 0.2 eV within a host all had the right sign. Ten widths in GaN were within 11% on average, but their order was unreliable.", "cross_sections": "Missed badly. 30 of 44 got a value. The 16 that release under three times their relaxation energy were off by a median factor of 10, and by up to 10⁵. The other 14 were off by a median factor of about 6,000, and by up to 10¹⁰ or more, nearly all too low, as were all 7 at attractive centres.", "barriers": "Missed. The cross-sections' own had a value for only 11, which missed by 0.02 eV on average, or as much as their size. Of the 16 classical barriers on the curves, 8 were under 0.1 eV, and the rest were 0.12 to 2.3 eV. So a high barrier or a small cross-section here doesn't show that the real capture is slow."}, "known_error": "A random sample, of 69 levels of 25 defects, was repeated in HSE06 in a cell about twice as large, at one k-point. In gaps over 2 eV the levels moved by 0.3% of the gap on average, the relaxation energies by 1.5% of their mean and the barriers by 5% of theirs. In narrower gaps those were 1.3%, 7% and 27%, the last mostly in a few cases. Cross-sections typically moved under twofold, but at worst by over 10⁵ (in Ge). By the later, fuller set of those repeats, about one in nine distances between the minima, and one in seven Huang–Rhys factors, moved by 10% or more. Searching 26 crossings in all coordinates changed their barriers by about 20% of their mean, and lowered 5 by over 0.1 eV. In a small cell, VASP's HSE06 repeated 172 sums of the two relaxation energies to 0.3% of their mean in the wider gaps, and to 0.5% in the narrower. In one more it ended in another electronic state, and was 55% higher. A barrier that rests on an extended curve is rough. Searching 61 defects again, with three times the random moves, found a lower state at 7 of their 183 stable charges (4%).", "definitions": "Q is the mass-weighted distance along the straight line from the higher charge's minimum (x = 0) to the lower's (x = 1). A charge's relaxation energy is its energy at the other's structure above its own minimum. Its phonon energy is from the cell's curvature along Q about that minimum, and its Huang–Rhys factor counts the phonons in its relaxation. A barrier on the curves is the least classical energy at which the two states meet, with the carrier at its band's edge. Tunnelling or a crossing off the line can make a real activation energy far lower, and a repulsive centre's field adds to it. Marcus's is (released − λ)²/4λ, for the mean relaxation energy λ, where the two are within twofold. A capture is inverted if it releases more than the final charge's relaxation energy. Light's energies are vertical ones, between the level and that band's edge. They're given where they lie in the gap and both charges keep the carrier on the defect, and don't show that it glows. A width is at half height, for a Gaussian. It takes one vibration along the line for all those in the cell, and so is narrower than they would give wherever soft and stiff ones both take part. A cross-section is for direct capture by many phonons alone, into one final structure, and is the coefficient over √(3kT/m), with the density-of-states mass. It leaves out capture through excited or hydrogen-like states, other vibrations, Auger capture and light, so a real one can be far larger. The carrier is taken to be in its band, though many oxides trap holes by themselves. A host's atom between the sites, with an empty site beside it, has sometimes just swung aside by about 1 Å, with its bonds whole. A small v is a vacancy.", "notes_with_values_in_HSE06_unless_they_name_another_method": ["Some of these results are doubtful; see the notes after them."], "band_gap_eV": {"HSE06": 6.6, "DD-r²SCAN": 8.05, "HISS": 7.43, "r²SCAN": 5.63}, "level_above_valence_band_eV": {"HSE06": 0.76, "DD-r²SCAN": 1.65, "HISS": 1.23, "r²SCAN": 0.35}, "distance_between_the_minima_u½Å": {"HSE06": 1.31, "DD-r²SCAN": 1.33, "HISS": 1.33, "r²SCAN": 0.68}, "longest_move_of_an_atom_Å": {"HSE06": 0.13, "DD-r²SCAN": 0.12, "HISS": 0.12, "r²SCAN": 0.06}, "part_of_each_relaxation_energy_from_ions_beyond_the_cell_eV": 0.24, "states": [{"charge": 0, "net_spin_μB": 1, "structure_in_HSE06": "One Al lies on a 4-fold site of Si, with 1 O at 1.69 Å and 3 N at 1.81 to 1.93 Å.", "relaxation_is_a_rough_one_from_an_extended_curve_in": "HSE06 and r²SCAN", "relaxation_energy_eV": {"HSE06": 0.68, "DD-r²SCAN": 1.01, "HISS": 1.04, "r²SCAN": 0.34}, "phonon_energy_meV": {"HSE06": 54, "DD-r²SCAN": 62, "HISS": 63, "r²SCAN": 40}, "Huang_Rhys_factor": {"HSE06": 10.0, "DD-r²SCAN": 14.0, "HISS": 14.0, "r²SCAN": 4.3}}, {"charge": -1, "net_spin_μB": 0, "structure_in_HSE06": "One Al lies on a 4-fold site of Si, with 1 O at 1.72 Å and 3 N at 1.83 to 1.84 Å.", "relaxation_energy_eV": {"HSE06": 1.06, "DD-r²SCAN": 1.22, "HISS": 1.24, "r²SCAN": 0.4}, "phonon_energy_meV": {"HSE06": 65, "DD-r²SCAN": 71, "HISS": 72, "r²SCAN": 53}, "Huang_Rhys_factor": {"HSE06": 14.0, "DD-r²SCAN": 16.0, "HISS": 16.0, "r²SCAN": 4.7}}], "electron_capture": {"reaction": "Al_Si(0) + e⁻ → Al_Si(-1)", "centre": "neutral", "energy_released_eV": {"HSE06": 5.83, "DD-r²SCAN": 6.4, "HISS": 6.2, "r²SCAN": 5.28}, "barrier_rests_on_an_extended_curve_in": "r²SCAN", "barrier_on_the_curves_eV": {"HSE06": "over 2.5", "DD-r²SCAN": "over 2.5", "HISS": "over 2.5", "r²SCAN": "over 2.5"}, "Marcus's_barrier_eV": {"HSE06": "over 2.5", "DD-r²SCAN": "over 2.5", "HISS": "over 2.5", "r²SCAN": "over 2.5"}, "emitted_light_eV": {"HSE06": 4.78, "DD-r²SCAN": 5.18, "HISS": 4.96, "r²SCAN": 4.88}, "its_width_at_0_K_eV": {"HSE06": 0.69, "DD-r²SCAN": 0.74, "HISS": 0.74, "r²SCAN": 0.48}, "absorbed_light_that_frees_the_carrier_eV": {"DD-r²SCAN": 7.41, "HISS": 7.24}, "doubts_on_the_cross_section": "In HSE06 the capture releases over three times its relaxation energy, where one vibration gives far too little, and other routes usually take over.", "direct_multiphonon_cross_section_at_300_K_cm²": {"HSE06": "under 1e-24", "DD-r²SCAN": "under 1e-24", "HISS": "under 1e-24", "r²SCAN": "under 1e-24"}, "in_HSE06": {"coupling_eV_per_u½Å": 0.026, "coupling_taken_at": "Al_Si(0)", "Sommerfeld_factor_at_300_K": 1.0}}, "hole_capture": {"reaction": "Al_Si(-1) + h⁺ → Al_Si(0)", "centre": "attractive", "energy_released_eV": {"HSE06": 0.76, "DD-r²SCAN": 1.65, "HISS": 1.23, "r²SCAN": 0.35}, "barrier_rests_on_an_extended_curve_in": "HSE06, DD-r²SCAN, HISS and r²SCAN", "barrier_on_the_curves_eV": {"HSE06": 0.0, "DD-r²SCAN": 0.09, "HISS": 0.0, "r²SCAN": 0.0}, "Marcus's_barrier_eV": {"HSE06": 0.0, "DD-r²SCAN": 0.06, "HISS": 0.0, "r²SCAN": 0.0}, "emitted_light_eV": {"DD-r²SCAN": 0.64, "HISS": 0.19}, "absorbed_light_that_frees_the_carrier_eV": {"HSE06": 1.82, "DD-r²SCAN": 2.87, "HISS": 2.47, "r²SCAN": 0.75}, "doubts_on_the_cross_section": "A value over 1.8e-14 cm² passes what s-wave scattering allows at 300 K, so it only shows that the capture is very fast.", "direct_multiphonon_cross_section_at_300_K_cm²": {"HSE06": 4.7e-12, "DD-r²SCAN": 8.6e-13, "HISS": 3.6e-12, "r²SCAN": 1.7e-12}, "its_range_among_the_hybrids_in_decades": 0.7, "in_HSE06": {"coupling_eV_per_u½Å": 0.13, "coupling_taken_at": "Al_Si(0)", "Sommerfeld_factor_at_300_K": 41.0, "coefficient_at_300_K_cm³_per_s": 3.6e-05, "cross_section_cm²": {"150 K": 9.4e-12, "450 K": 3e-12}, "its_activation_energy_near_300_K_eV": -0.03}}, "agreement_between_methods": {"the_level_lies": {"in the gap's lower half": "HSE06, DD-r²SCAN, HISS and r²SCAN"}, "the_lower_barrier_on_the_curves_is": {"the hole's": "HSE06, DD-r²SCAN, HISS and r²SCAN"}, "the_electron's_capture_is": {"inverted": "HSE06, DD-r²SCAN, HISS and r²SCAN"}, "the_hole's_capture_is": {"inverted": "HSE06, DD-r²SCAN, HISS and r²SCAN"}, "range_of_λ_among_the_hybrids_as_percent_of_its_mean": 26}, "atoms_in_HSE06": {"orbital_that_takes_the_carrier": "By Löwdin's projections at x = 0.5 and one k-point, which can make like atoms differ, it has 56% on N3 (mostly p), 11% on N2 (mostly p) and 5% on N7 (mostly p), and 5% on the half of the atoms that is furthest from the defect.", "bonds_and_near_distances_that_change_most_Å_from_0_to_-1": ["N3–Al1 1.931 → 1.840", "Si2–N3 1.765 → 1.679", "Si1–N3 1.762 → 1.677", "Si1–N4 1.709 → 1.739", "Si2–N5 1.702 → 1.731", "N6–Si1 1.707 → 1.735"], "columns": "atom | place at x = 0, in Å from the defect's middle | move to x = 1, in Å | moments at x = 0 and 1, in μB | Bader charges likewise", "nearest_atoms": ["Al1 | 0.00 0.00 0.00 | -0.03 -0.09 0.05 | 0.02 0.00 | 2.53 2.53", "O1 | 1.63 0.22 0.39 | -0.02 0.08 -0.03 | 0.01 0.00 | -1.69 -1.69", "N1 | -0.43 -0.27 -1.73 | 0.00 0.00 0.01 | 0.00 0.00 | -2.40 -2.40", "N2 | -1.09 1.17 0.85 | 0.00 0.01 -0.01 | 0.05 0.00 | -2.37 -2.40", "N3 | -0.51 -1.66 0.84 | 0.08 -0.04 -0.01 | 0.67 0.00 | -1.77 -2.40", "Si1 | -0.08 -1.78 2.54 | 0.00 -0.01 -0.08 | 0.04 0.00 | 3.23 3.23", "Si2 | -1.41 -2.94 0.01 | 0.06 0.06 0.04 | 0.04 0.00 | 3.23 3.24", "N4 | -0.47 -0.27 3.24 | 0.00 -0.01 -0.01 | 0.01 0.00 | -2.39 -2.39", "N5 | -0.98 -3.03 -1.63 | -0.01 0.00 0.00 | 0.01 0.00 | -2.38 -2.39", "O2 | 1.49 -2.10 2.63 | 0.01 0.03 0.13 | 0.03 0.00 | -1.68 -1.69", "N6 | -1.00 -3.03 3.26 | 0.01 -0.01 -0.01 | 0.01 0.00 | -2.39 -2.39", "N7 | -0.98 -4.39 0.80 | -0.04 -0.03 -0.01 | 0.03 0.00 | -2.37 -2.40"]}, "curves_in_HSE06": {"columns": "x | Q in u½Å | the cell's energy in eV above its own minimum, of Al_Si(0) | of Al_Si(-1). Brackets mark a point that the curve leaves out, as one charge's electrons are changing their state there or before it, and a dash one that wasn't obtained.", "points": ["-2.04 | -2.69 | 2.592 | 6.529", "-1.49 | -1.96 | 1.394 | 4.541", "-0.98 | -1.28 | 0.600 | 2.962", "-0.49 | -0.65 | 0.153 | 1.754", "0.00 | 0.00 | 0.000 | 0.815", "0.25 | 0.33 | 0.037 | 0.467", "0.50 | 0.66 | 0.137 | 0.211", "0.75 | 0.99 | 0.265 | 0.054", "1.00 | 1.31 | (0.375) | 0.000", "1.41 | 1.85 | (0.604) | 0.148", "1.81 | 2.38 | (1.082) | 0.610", "2.22 | 2.92 | – | 1.410", "2.64 | 3.47 | – | 2.609"]}, "host_crystal": {"primitive_cell_Å": ["0.0000 0.0000 4.8559", "4.4423 2.7505 0.0000", "-4.4423 2.7505 0.0000"], "supercell_matrix": [[-2, 2, 1], [-2, -2, -1], [0, -2, 1]], "nearest_image_Å": 13.5, "means_over_directions_in_r²SCAN": {"optical_permittivity": 3.21, "static_permittivity": 5.98, "mean_longitudinal_optical_phonon_meV": 130}, "masses_of_one_band_and_valley_in_HSE06": {"electron": {"density_of_states": 0.46, "harmonic_mean": 0.46}, "hole": {"density_of_states": 2.3, "harmonic_mean": 2.3}}}, "notes_on_the_results": {"notes_with_values_in_HSE06_unless_they_name_another_method": ["In DD-r²SCAN and HISS the carrier changes its orbital on the defect between the minima. The curves keep to one orbital, so barriers beyond that change are less sure."]}, "run_times": ["HSE06 relaxation and search for lower electronic states in our DFT code, 3 runs (160 atoms): 17 to 34 s each on one H100.", "HSE06 in our DFT code: both charges' relaxations, the points of both curves, and the searches for lower electronic states (160 atoms): 131 s on one H100.", "HSE06 relaxation of the perfect supercell, and band edges in the primitive cell, in our DFT code (160 atoms): 15 s on one H200.", "HSE06 electron–phonon couplings with the band edges in our DFT code (160 atoms): 124 s on one H100.", "DD-r²SCAN in our DFT code: both charges' relaxations, the points of both curves, and the searches for lower electronic states (160 atoms): 194 s on one H100.", "DD-r²SCAN relaxation of the perfect supercell, and band edges in the primitive cell, in our DFT code (160 atoms): 26 s on one H200.", "HISS in our DFT code: both charges' relaxations, the points of both curves, and the searches for lower electronic states (160 atoms): 180 s on one H100.", "HISS relaxation of the perfect supercell, and band edges in the primitive cell, in our DFT code (160 atoms): 36 s on one H200.", "r²SCAN in our DFT code: both charges' relaxations, the points of both curves, and the searches for lower electronic states (160 atoms): 694 s on 32 vCPUs (AMD EPYC 9755).", "r²SCAN relaxation of the perfect supercell, and band edges in the primitive cell, in our DFT code (160 atoms): 18 s on 32 vCPUs (AMD EPYC)."]}